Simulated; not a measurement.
{"formula": "RbMo3Se3", "space_group": "P6_3/m", "property": "relaxed structure and formation energy", "method": {"name": "r²SCAN", "program": "dft", "known_error": "On compounds other than oxides and halides in our tests, it missed measured formation enthalpies by 0.06 eV per atom and volumes by 1.6% on average. Its competing phases and elements may have used any of our builds. Put on one zero, their energies agreed within 0.13 meV per atom in nine of ten, but about one magnetic run in fifty ended in another state."}, "notes": ["A learned potential took the relaxation's first steps, and DFT finished it. No distortion of lower symmetry was looked for, except any that an order of spins or orbitals brings, so the crystal may be unstable against one.", "The hull is built from a list of measured and predicted phases of these elements, in the same method. Most of those were relaxed by a learned potential and then loosely by DFT, which in a few left the potential's cell as it was.", "In our tests the cohesive energies of 22 transition metals missed by 0.4 eV per atom on average, and a compound carries its elements' errors in proportion.", "The formation energy is relative to bcc Rb, bcc Mo and trigonal Se.", "Our list of phases has no other structure of this formula, so none was compared."], "caution": "Some of these results are doubtful; see the notes after them.", "structure": {"cell": {"a": 9.424, "c": 4.493}, "sites": [["Rb", "2c", "1/3", "2/3", 0.25], ["Mo", "6h", 0.0277, 0.1734, 0.25], ["Se", "6h", 0.3471, 0.2907, 0.25]], "relaxed_in": "r²SCAN", "before_relaxation": {"source": "a calculated one from the Materials Project", "space_group": "P6_3/m", "cell": {"a": 9.417, "c": 4.495}, "sites": [["Rb", "2c", "1/3", "2/3", 0.25], ["Mo", "6h", 0.0268, 0.1734, 0.25], ["Se", "6h", 0.347, 0.2922, 0.25]]}}, "values": {"formation_energy_eV_per_atom": -0.854, "energy_above_hull_meV_per_atom": 0, "cohesive_energy_eV_per_atom": 4.46, "band_gap_eV": 0.0, "states_at_fermi_level_per_eV_per_atom": 0.011, "unenhanced_sommerfeld_coefficient_mJ_per_K2_per_mol_of_atoms": 0.02, "density_g_per_cm3": 5.87, "volume_Å3_per_atom": 24.68, "magnetic_order": "none", "dimensions_of_bonding": 3, "is_polar": false, "nearest_neighbours_Å": {"Mo–Se": 2.63, "Rb–Se": 3.61}, "neighbours": {"Rb": "9 Se at 3.61 Å", "Mo": "4 Se (1 at 2.63, 1 at 2.64 and 2 at 2.71 Å) and 6 Mo (2 at 2.63 and 4 at 2.71 Å)", "Se": "4 Mo (1 at 2.63, 1 at 2.64 and 2 at 2.71 Å) and 3 Rb at 3.61 Å"}, "lowest_mixture_of_other_formulas": [{"formula": "Rb2Mo9Se10", "space_group": "R-3", "share_of_atoms": 0.833, "formation_energy_eV_per_atom": -0.781, "structure_is_from": "the Materials Project"}, {"formula": "Rb2Se", "space_group": "Fm-3m", "share_of_atoms": 0.095, "formation_energy_eV_per_atom": -1.261, "structure_is_from": "the Materials Project"}, {"formula": "Mo", "share_of_atoms": 0.071}], "energy_above_that_mixture_meV_per_atom": -83}, "notes_on_the_results": {"notes": ["The states at the Fermi level are averaged over about 0.1 eV. The mesh of k-points doesn't resolve so few, so they and the Sommerfeld coefficient are only rough.", "Through its 4 Se, Mo shares edges with 4 Mo, and corners with 4 Mo (Mo–Se–Mo 60 to 112°). That count leaves out Rb.", "The relaxed crystal is itself among the listed phases, one from the Materials Project, and the Materials Project or the COD lists a sample in its space group.", "No lower state came from starting with parallel spins.", "Any gap is under 0.05 eV, as the valence and conduction bands touch or nearly do.", "Its bands, in r²SCAN, touch or overlap only slightly, and that functional can close a real gap."]}, "run_times": {"relaxation_and_ground_state": ["r²SCAN single point, 3 runs (14 atoms): from 14 s (128 k-points, light settings) to 18 s (160 k-points) on 4 vCPUs (AMD EPYC), summing to 50 s.", "r²SCAN single point, 3 runs (14 atoms): from 8 s (128 k-points, spin-polarised, light settings) to 11 s (297 k-points) on 16 vCPUs (AMD EPYC), summing to 29 s.", "r²SCAN relaxation (14 atoms, 63 k-points, 5 steps): 16 s on 16 vCPUs (AMD EPYC).", "r²SCAN single point with band energies, 2 runs (14 atoms, 112 k-points): 14 s (bands at 58 k-points) and 20 s (bands at 287 k-points) on 16 vCPUs (AMD EPYC).", "r²SCAN single point with band energies (14 atoms, 112 k-points, bands at 16 k-points): 18 s on 4 vCPUs (AMD EPYC).", "Together these used 26 vCPU-minutes."]}}